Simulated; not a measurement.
{"subject": "Diffusion of Zn in place of Cu, with one Cu vacancy, along the (211) twin boundary of CuAl2 (θ phase)", "series": ["Vacancies, alone or with a guest, diffusing along the (211) twin boundary of CuAl2 (θ phase), in which the moving element changes", "Diffusion of Zn in place of Cu, with one Cu vacancy, along grain boundaries of CuAl2 (θ phase), in which the boundary changes"], "method": "Plane-wave PAW r²SCAN, at a cutoff of 450 eV, with no spin–orbit coupling, zero-point energy, tunnelling or entropy. The periodic cell has 144 sites and one defect, 8.4 Å from its images. Its size is fixed, as are the atoms at its second boundary, 14.1 Å away. The perfect crystal's cell has 96 sites, and meshes that are about as dense. A learned potential proposed the defect's forms and the hops between them, some of several atoms at once, within about 4.5 Å of the boundary. An optimiser of ours then relaxed on r²SCAN's forces the forms that might be lowest, and the forms and saddles of the lowest routes, aiming at 0.03 eV/Å, on 5 k-points and with a Gaussian smearing of 0.25 eV. Those runs had no spin. It passed by those of the host's hops that the potential, corrected by the case's DFT results, put about 0.3 eV or more under their route's top. Hops in which atoms pass from site to site in a ring round the cell, or that take an antisite about half its width from the rest of the defect, were left out. Each relaxed hop was traced from end to end, in steps that move no atom by more than about 1 Å, so a short one may have no points but its ends and its top. No frequencies were calculated. Each energy is a single point on 27 k-points, with a search for lower electronic states, extrapolated from a smearing of 0.15 eV. There the program solves a few k-points and interpolates to the rest, and the search's trials take a coarser mesh. The other methods are such single points on r²SCAN's deciding structures, on 27 k-points, scaled to their own volume of CuAl2: PBEsol (360 eV, lengths × 1.0011) and RPBE (360 eV, lengths × 1.0199). Lengths, charges and moments are r²SCAN's. A route is a chain of hops that carries Zn on without end, at least partly along the named direction, and its migration barrier is its highest point over that defect's lowest form. A guest and its vacancy or extra atom travel together, within about half the cell's width, so routes on which they part are left out. Of the host's atoms only Cu was sent from site to site, so forms and routes with antisites weren't sought, though any that turned up count. They could raise or lower the barrier. Each migration barrier counts from the lowest state in its own cell, so where the boundary binds the mover it can have a higher one than the crystal and still carry more.", "known_errors": "In random cases without a gap, a second search, twice as hard and on another potential, changed the easiest direction's value by 0.03 eV on average (2% of the mean value), and by over 0.1 eV in 4 of 32, and the other direction's by 0.02 eV on average (1% of the mean value), and by over 0.1 eV in 3 of 32. In tests, mostly of metals' grain boundaries, a new search in a cell of about twice the area changed the easiest direction's value by 0.15 eV on average (8% of the mean value), and by over 0.1 eV in 7 of 12, and the other direction's by 0.13 eV on average (6% of the mean value), and by over 0.1 eV in 3 of 11. One ordered boundary or interface at 0 K isn't a real one, which is more disordered and has many routes. ", "lab_check": "Too few measurements could be compared to pass or fail our migration barriers in conducting compounds. The mean error of r²SCAN was 1.56 eV for 3 loosely measured activation energies of guests in films of TiN (205% of their size, with all of ours too high). Such measurements disagree widely, and a film may have open gaps between its grains.", "clean_boundary": {"method": "r²SCAN", "crystal": "θ phase", "disorientation_deg": 68.16, "energy_J_m2": 0.283, "excess_volume_A": -0.0, "work_of_separation_J_m2": 2.2, "roomiest_hole_radius_A": 2.11, "roomiest_hole_radius_in_the_bulk_A": 1.85, "repeat_in_coincidence_cells": 1, "found_by": "A search of 873 trials on interatomic potentials, ranked by the learned PET-MAD, varied the grains' slide, the boundary's number of atoms and its repeat, at the crystal's composition. r²SCAN relaxed the lowest candidates, and this is the lowest of those that ended soundly, or the simplest that ties with it."}, "doubts": ["At the boundary a lone Cu vacancy's lowest route passes through antisites in r²SCAN. Those weren't sought systematically beside the guest, so the guest's barrier may be too high, and its values don't compare with that vacancy's.", "Some of these results are doubtful; see the notes after them."], "in_the_perfect_crystal": [{"defect": "Zn in place of Cu, with one Cu vacancy", "searched": {"PET-MAD": {"starts": 111, "forms": 45, "paths": 220}, "r²SCAN": {"forms": 12, "paths": 3, "further_tops_looked_at": 3}}, "forms": [{"form": "A", "Zn": {"neighbours_A": {"Cu": [2.51], "Al": [2.55, 2.55, 2.55, 2.55, 2.66, 2.66, 2.66, 2.66]}, "next_atom_beyond_those_A": 4.07, "Voronoi_volume_A3": 14.4, "from_the_nearest_Cu_site_A": 0.16, "Bader_charge_e": -1.83}, "emptiest_Cu_site_before_it_was_emptied": {"neighbours_A": {"Cu": [2.4, 2.4], "Al": [2.56, 2.56, 2.56, 2.56, 2.56, 2.56, 2.56, 2.56]}, "next_atom_beyond_those_A": 4.24, "Voronoi_volume_A3": 12.1}, "nearest_atom_to_that_site_now_A": 2.24, "Zn_to_that_A": 2.24, "over_the_lowest_form_eV": {"r²SCAN": 0.0}}, {"form": "B", "Zn": {"neighbours_A": {"Cu": [2.38, 2.39], "Al": [2.62, 2.62, 2.62, 2.63, 2.63, 2.63, 2.64, 2.64]}, "next_atom_beyond_those_A": 4.23, "Voronoi_volume_A3": 12.9, "from_the_nearest_Cu_site_A": 0.01, "Bader_charge_e": -1.42}, "emptiest_Cu_site_before_it_was_emptied": {"neighbours_A": {"Cu": [2.4, 2.4], "Al": [2.56, 2.56, 2.56, 2.56, 2.56, 2.56, 2.56, 2.56]}, "next_atom_beyond_those_A": 4.24, "Voronoi_volume_A3": 12.1}, "nearest_atom_to_that_site_now_A": 2.34, "Zn_to_that_A": 4.23, "over_the_lowest_form_eV": {"r²SCAN": 0.03}}, {"form": "C", "Zn": {"neighbours_A": {"Cu": [2.44, 2.75], "Al": [2.61, 2.71, 2.78, 2.82, 2.94, 3.0, 3.02, 3.06]}, "next_atom_beyond_those_A": 3.2, "Voronoi_volume_A3": 16.6, "from_the_nearest_Cu_site_A": 2.35, "Bader_charge_e": -0.32}, "antisites": ["Al on Cu, 4.2 Å from the empty site", "Zn on Al, 2.6 Å from the empty site"], "element_of_the_empty_site": "Cu", "emptiest_Cu_site_before_it_was_emptied": {"neighbours_A": {"Cu": [2.4, 2.4], "Al": [2.56, 2.56, 2.56, 2.56, 2.56, 2.56, 2.56, 2.56]}, "next_atom_beyond_those_A": 4.24, "Voronoi_volume_A3": 12.1}, "nearest_atom_to_that_site_now_A": 0.07, "Zn_to_that_A": 2.68, "host_atoms_well_off_their_sites": 1, "over_the_lowest_form_eV": {"r²SCAN": 0.48}}, {"form": "D", "Zn": {"neighbours_A": {"Cu": [2.46, 2.66], "Al": [2.7, 2.7, 2.73, 2.86, 2.98, 3.01, 3.04, 3.08, 3.12]}, "next_atom_beyond_those_A": 3.3, "Voronoi_volume_A3": 16.8, "from_the_nearest_Cu_site_A": 2.29, "Bader_charge_e": -0.27}, "antisites": ["Al on Cu, 4.9 Å from the empty site", "Zn on Al, 2.6 Å from the empty site"], "element_of_the_empty_site": "Cu", "emptiest_Cu_site_before_it_was_emptied": {"neighbours_A": {"Cu": [2.4, 2.4], "Al": [2.56, 2.56, 2.56, 2.56, 2.56, 2.56, 2.56, 2.56]}, "next_atom_beyond_those_A": 4.24, "Voronoi_volume_A3": 12.1}, "nearest_atom_to_that_site_now_A": 0.1, "Zn_to_that_A": 2.79, "host_atoms_well_off_their_sites": 1, "over_the_lowest_form_eV": {"r²SCAN": 0.49}}, {"form": "E", "Zn": {"neighbours_A": {"Cu": [2.37, 2.4], "Al": [2.58, 2.58, 2.6, 2.6, 2.68, 2.69, 2.69]}, "next_atom_beyond_those_A": 4.13, "Voronoi_volume_A3": 15.1, "from_the_nearest_Cu_site_A": 0.14, "Bader_charge_e": -1.17}, "antisites": ["Al on Cu, 2.6 Å from the empty site"], "element_of_the_empty_site": "Al", "emptiest_Cu_site_before_it_was_emptied": {"neighbours_A": {"Cu": [2.4, 2.4], "Al": [2.56, 2.56, 2.56, 2.56, 2.56, 2.56, 2.56, 2.56]}, "next_atom_beyond_those_A": 4.24, "Voronoi_volume_A3": 12.1}, "nearest_atom_to_that_site_now_A": 0.25, "Zn_to_that_A": 4.74, "host_atoms_well_off_their_sites": 1, "over_the_lowest_form_eV": {"r²SCAN": 0.59}}], "main_hops": [{"hop": 1, "between_forms": ["D", "E"], "atoms_that_move_A": [["Zn", 2.16]], "Zn_at_the_top": {"neighbours_A": {"Cu": [2.37, 2.77], "Al": [2.5, 2.53, 2.65, 2.66]}, "next_atom_beyond_those_A": 3.28, "Voronoi_volume_A3": 17.7}, "top_over_its_two_ends_eV": {"r²SCAN": [0.4, 0.3]}, "top_over_the_lowest_form_eV": {"r²SCAN": 0.89}}, {"hop": 2, "between_forms": ["C", "D"], "atoms_that_move_A": [["Cu", 2.3]], "Cu_at_the_top": {"neighbours_A": {"Al": [2.4, 2.42, 2.43], "Zn": [2.4]}, "next_atom_beyond_those_A": 2.96, "Voronoi_volume_A3": 15.4, "Bader_charge_e": -1.31}, "top_over_its_two_ends_eV": {"r²SCAN": [0.85, 0.84]}, "top_over_the_lowest_form_eV": {"r²SCAN": 1.33}}], "lowest_route_in_any_direction": {"hops_in_a_repeat": 12, "repeat_A": 4.8, "highest_hop": 2, "migration_barrier_eV": {"r²SCAN": 1.33, "PBEsol": 1.28, "RPBE": 1.03}}}], "at_the_boundary": [{"defect": "Zn in place of Cu, with one Cu vacancy", "searched": {"PET-MAD": {"starts": 542, "forms": 359, "paths": 924}, "r²SCAN": {"forms": 37, "paths": 28, "further_tops_looked_at": 13}}, "forms": [{"form": "A", "Zn": {"height_A": 0.74, "neighbours_A": {"Cu": [2.45, 2.6], "Al": [2.58, 2.58, 2.58, 2.7, 2.72, 2.82, 2.98, 3.09, 3.1]}, "next_atom_beyond_those_A": 3.75, "Voronoi_volume_A3": 15.6, "from_the_nearest_Cu_site_A": 0.33}, "emptiest_Cu_site_before_it_was_emptied": {"height_A": 1.82, "neighbours_A": {"Cu": [2.38, 2.46], "Al": [2.49, 2.52, 2.55, 2.57, 2.57, 2.61, 2.62, 2.71]}, "next_atom_beyond_those_A": 3.57, "Voronoi_volume_A3": 12.7}, "nearest_atom_to_that_site_now_A": 2.12, "Zn_to_that_A": 2.12, "over_the_lowest_form_eV": {"r²SCAN": 0.0}}, {"form": "B", "Zn": {"height_A": 0.42, "neighbours_A": {"Cu": [2.39, 2.4], "Al": [2.66, 2.68, 2.69, 2.73, 2.77, 2.78, 2.78, 2.82, 3.03]}, "next_atom_beyond_those_A": 3.87, "Voronoi_volume_A3": 14.7, "from_the_nearest_Cu_site_A": 0.32, "Bader_charge_e": -0.68}, "emptiest_Cu_site_before_it_was_emptied": {"height_A": 1.74, "neighbours_A": {"Cu": [2.42, 2.47, 2.56], "Al": [2.46, 2.49, 2.49, 2.51, 2.52, 2.52, 2.63]}, "next_atom_beyond_those_A": 3.93, "Voronoi_volume_A3": 11.9}, "nearest_atom_to_that_site_now_A": 2.16, "Zn_to_that_A": 2.16, "over_the_lowest_form_eV": {"r²SCAN": 0.07}}, {"form": "C", "Zn": {"height_A": 0.69, "neighbours_A": {"Cu": [2.35, 2.42, 2.46], "Al": [2.57, 2.62, 2.76, 2.78, 2.83, 2.9, 2.97, 3.05]}, "next_atom_beyond_those_A": 3.98, "Voronoi_volume_A3": 15.4, "from_the_nearest_Cu_site_A": 0.32}, "antisites": ["Al on Cu, 2.6 Å from the empty site"], "element_of_the_empty_site": "Al", "emptiest_Cu_site_before_it_was_emptied": {"height_A": 0.71, "neighbours_A": {"Cu": [2.38, 2.42, 2.47], "Al": [2.54, 2.55, 2.56, 2.57, 2.64, 2.67, 2.78]}, "next_atom_beyond_those_A": 3.09, "Voronoi_volume_A3": 12.7}, "nearest_atom_to_that_site_now_A": 0.05, "Zn_to_that_A": 4.56, "host_atoms_well_off_their_sites": 1, "over_the_lowest_form_eV": {"r²SCAN": 0.34}}, {"form": "D", "Zn": {"height_A": 0.69, "neighbours_A": {"Cu": [2.41, 2.42, 2.59], "Al": [2.56, 2.58, 2.66, 2.67, 2.83, 2.86, 2.99, 3.1]}, "next_atom_beyond_those_A": 3.74, "Voronoi_volume_A3": 14.6, "from_the_nearest_Cu_site_A": 0.37}, "antisites": ["Al on Cu, 4.9 Å from the empty site", "Cu on Al, 2.5 Å from the empty site"], "element_of_the_empty_site": "Cu", "emptiest_Cu_site_before_it_was_emptied": {"height_A": 1.82, "neighbours_A": {"Cu": [2.38, 2.46], "Al": [2.49, 2.52, 2.55, 2.57, 2.57, 2.61, 2.62, 2.71]}, "next_atom_beyond_those_A": 3.57, "Voronoi_volume_A3": 12.7}, "nearest_atom_to_that_site_now_A": 0.32, "Zn_to_that_A": 4.53, "host_atoms_well_off_their_sites": 2, "over_the_lowest_form_eV": {"r²SCAN": 0.51}}, {"form": "E", "Zn": {"height_A": 0.65, "neighbours_A": {"Cu": [2.37, 2.41, 2.44], "Al": [2.63, 2.63, 2.66, 2.66, 2.67, 2.77, 2.96, 2.97, 2.98]}, "next_atom_beyond_those_A": 4.09, "Voronoi_volume_A3": 13.1, "from_the_nearest_Cu_site_A": 0.21, "Bader_charge_e": -0.79}, "antisites": ["Al on Cu, 2.6 Å from the empty site"], "element_of_the_empty_site": "Al", "emptiest_Cu_site_before_it_was_emptied": {"height_A": 0.71, "neighbours_A": {"Cu": [2.38, 2.42, 2.47], "Al": [2.54, 2.55, 2.56, 2.57, 2.64, 2.67, 2.78]}, "next_atom_beyond_those_A": 3.09, "Voronoi_volume_A3": 12.7}, "nearest_atom_to_that_site_now_A": 0.12, "Zn_to_that_A": 4.68, "host_atoms_well_off_their_sites": 1, "over_the_lowest_form_eV": {"r²SCAN": 0.52}}, {"form": "F", "Zn": {"height_A": 1.55, "neighbours_A": {"Cu": [2.37, 2.64], "Al": [2.51, 2.54, 2.6, 2.64, 2.67, 2.82, 2.84, 3.05]}, "next_atom_beyond_those_A": 3.69, "Voronoi_volume_A3": 14.9, "from_the_nearest_Cu_site_A": 0.37}, "antisites": ["Al on Cu, 4.2 Å from the empty site", "Cu on Al, 2.6 Å from the empty site"], "element_of_the_empty_site": "Cu", "emptiest_Cu_site_before_it_was_emptied": {"height_A": 1.82, "neighbours_A": {"Cu": [2.38, 2.46], "Al": [2.49, 2.52, 2.55, 2.57, 2.57, 2.61, 2.62, 2.71]}, "next_atom_beyond_those_A": 3.57, "Voronoi_volume_A3": 12.7}, "nearest_atom_to_that_site_now_A": 0.32, "Zn_to_that_A": 4.8, "host_atoms_well_off_their_sites": 2, "over_the_lowest_form_eV": {"r²SCAN": 0.66}}], "main_hops": [{"hop": 1, "between_forms": ["F", "D"], "atoms_that_move_A": [["Zn", 1.92]], "Zn_at_the_top": {"height_A": 0.95, "neighbours_A": {"Cu": [2.35, 2.79], "Al": [2.46, 2.54, 2.62, 2.67, 2.74, 3.05]}, "next_atom_beyond_those_A": 3.45, "Voronoi_volume_A3": 16.0}, "top_over_its_two_ends_eV": {"r²SCAN": [0.15, 0.3]}, "top_over_the_lowest_form_eV": {"r²SCAN": 0.81}}, {"hop": 2, "between_forms": ["one that isn't listed", "one that isn't listed"], "atoms_that_move_A": [["Cu", 2.32]], "Cu_at_the_top": {"height_A": 0.99, "neighbours_A": {"Al": [2.5, 2.52, 2.52, 2.76, 2.85, 3.06], "Cu": [2.55, 2.73]}, "next_atom_beyond_those_A": 3.14, "Voronoi_volume_A3": 17.0}, "top_over_the_lowest_form_eV": {"r²SCAN": 1.0}}, {"hop": 3, "between_forms": ["A", "one that isn't listed"], "atoms_that_move_A": [["Cu", 2.23], ["Al", 2.12]], "Cu_at_the_top": {"height_A": 1.09, "neighbours_A": {"Cu": [2.37], "Al": [2.4, 2.47, 2.48, 2.53, 2.57]}, "next_atom_beyond_those_A": 3.05, "Voronoi_volume_A3": 15.5}, "top_over_the_lowest_form_eV": {"r²SCAN": 1.04}}, {"hop": 4, "between_forms": ["E", "C"], "atoms_that_move_A": [["Al", 2.96]], "Al_at_the_top": {"height_A": 1.68, "neighbours_A": {"Cu": [2.34], "Al": [2.56, 2.59, 2.67, 2.78], "Zn": [2.77]}, "next_atom_beyond_those_A": 3.06, "Voronoi_volume_A3": 18.4}, "top_over_its_two_ends_eV": {"r²SCAN": [0.52, 0.71]}, "top_over_the_lowest_form_eV": {"r²SCAN": 1.04}}, {"hop": 5, "between_forms": ["one that isn't listed", "one that isn't listed"], "atoms_that_move_A": [["Al", 2.64]], "Al_at_the_top": {"height_A": 0.93, "neighbours_A": {"Zn": [2.41], "Al": [2.51, 2.64, 2.65, 2.72], "Cu": [2.72, 2.76, 2.79]}, "next_atom_beyond_those_A": 3.31, "Voronoi_volume_A3": 16.9}, "top_over_the_lowest_form_eV": {"r²SCAN": 1.04}}], "lowest_route_along_[01-1]": {"hops_in_a_repeat": 18, "repeat_A": {"[01-1]": 0.84, "normal to [01-1]": 4.8}, "highest_hop": 5, "migration_barrier_eV": {"r²SCAN": 1.04, "PBEsol": 1.08, "RPBE": 0.9}}, "lowest_route_along_the_normal_to_[01-1]": {"hops_in_a_repeat": 18, "repeat_A": {"[01-1]": 0.84, "normal to [01-1]": 4.8}, "highest_hop": 5, "migration_barrier_eV": {"r²SCAN": 1.04, "PBEsol": 1.08, "RPBE": 0.9}}}], "result": {"in the perfect crystal": {"migration_barrier_eV": {"r²SCAN": 1.33, "PBEsol": 1.28, "RPBE": 1.03}}, "along [01-1]": {"migration_barrier_eV": {"r²SCAN": 1.04, "PBEsol": 1.08, "RPBE": 0.9}}, "along the normal to [01-1]": {"migration_barrier_eV": {"r²SCAN": 1.04, "PBEsol": 1.08, "RPBE": 0.9}}, "segregation_energy_eV_negative_if_bound": {"r²SCAN": -0.56, "PBEsol": -0.51, "RPBE": -0.5}, "easiest_top_over_the_lowest_state_in_the_perfect_crystal_eV": {"r²SCAN": 0.48, "PBEsol": 0.56, "RPBE": 0.4}, "easiest_direction_less_the_perfect_crystal_eV": {"r²SCAN": -0.29, "PBEsol": -0.2, "RPBE": -0.13}, "agreement": "The methods agree on the sign. In r²SCAN, PBEsol and RPBE the migration barrier is lower along the boundary. They span 0.16 eV, or 55% of the largest.", "with_the_segregation_energy_counted": {"about": "That difference plus the segregation energy is the change in the activation energy of the flux that this defect carries, while it's dilute and in equilibrium with the perfect crystal. A strongly bound one soon fills its sites, and then gains less. Another defect may carry more.", "easiest_direction_less_the_perfect_crystal_eV": {"r²SCAN": -0.84, "PBEsol": -0.72, "RPBE": -0.63}, "agreement": "The methods agree on the sign. In r²SCAN, PBEsol and RPBE that flux has a lower activation energy along the boundary. They span 0.21 eV, or 25% of the largest."}, "log10_rates": {"about": "The common logarithm of (kT/h) exp(−E/kT), per second, with that migration barrier as E. The prefactor is assumed, and entropies and correlation are left out, so it may be off by a few powers of ten. It's for a defect that is already there.", "at_100_C": {"easiest direction": {"r²SCAN": -1.2, "PBEsol": -1.7, "RPBE": 0.7, "spread": 2.4}, "perfect crystal": {"r²SCAN": -5.1, "PBEsol": -4.4, "RPBE": -1.0, "spread": 4.1}}, "at_400_C": {"easiest direction": {"r²SCAN": 5.4, "PBEsol": 5.1, "RPBE": 6.4, "spread": 1.3}, "perfect crystal": {"r²SCAN": 3.2, "PBEsol": 3.6, "RPBE": 5.4, "spread": 2.2}}}}, "structures": {"of": "Zn in place of Cu, with one Cu vacancy, at the boundary, relaxed in r²SCAN", "cell_A": [[6.8402, -4.8015, 0.0], [1.689, 9.603, 0.0], [0.0, 0.0, 28.1067]], "boundary_at_z_A": 14.05, "symbols": "Al Al Al Al Al Al Al Al Al Al Al Al Al Al Al Al Cu Cu Cu Cu Cu Cu Cu Cu Al Al Al Al Al Al Al Al Al Al Al Al Al Al Al Al Al Al Al Al Al Al Al Al Al Al Al Al Al Al Al Al Al Al Al Al Al Al Al Al Al Al Al Al Al Al Al Al Al Al Al Al Al Al Al Al Al Al Al Al Al Al Al Al Al Al Al Al Al Al Al Al Al Al Al Al Al Al Al Al Cu Cu Cu Cu Cu Cu Cu Cu Cu Cu Cu Cu Cu Cu Cu Cu Cu Cu Cu Cu Cu Cu Cu Cu Cu Cu Cu Cu Cu Cu Cu Cu Cu Cu Cu Cu Cu Cu Zn", "lowest_form_A": [[5.3, 4.05, 1.02], [6.82, 1.18, 1.32], [2.38, 4.43, 1.5], [3.8, 1.88, 1.7], [5.43, 0.67, 26.75], [0.71, 0.08, 27.03], [3.82, 3.08, 27.09], [7.02, 2.82, 27.39], [6.14, 8.85, 1.02], [7.67, 5.98, 1.32], [3.22, 9.23, 1.5], [4.64, 6.68, 1.7], [6.27, 5.47, 26.75], [1.55, 4.88, 27.03], [4.67, 7.88, 27.09], [7.87, 7.62, 27.39], [1.46, 2.08, 0.71], [7.63, 3.55, 1.82], [1.59, 2.34, 26.37], [3.09, 0.71, 27.65], [2.31, 6.88, 0.71], [8.48, 8.35, 1.82], [2.43, 7.14, 26.37], [3.93, 5.51, 27.65], [1.46, 2.06, 3.27], [3.85, 4.24, 3.68], [6.16, 2.61, 3.71], [8.48, 4.72, 4.01], [5.3, 0.23, 5.62], [7.64, 2.38, 5.94], [2.32, 0.76, 6.06], [4.66, 2.92, 6.36], [2.31, 3.18, 7.97], [3.81, 0.53, 8.3], [6.99, 3.7, 8.37], [0.82, 1.05, 8.69], [6.15, 1.35, 10.28], [0.82, 3.46, 10.56], [3.19, 1.84, 10.75], [5.49, 4.03, 11.07], [3.15, 4.2, 12.73], [7.88, 4.82, 12.99], [4.72, 1.74, 13.02], [1.54, 2.06, 13.35], [3.24, 0.75, 15.09], [1.62, 3.74, 15.42], [6.03, 0.25, 15.61], [4.72, 2.93, 15.78], [7.08, 2.7, 17.36], [4.63, 0.57, 17.79], [2.35, 2.19, 17.73], [0.04, 0.06, 18.05], [3.22, 4.57, 19.66], [0.9, 2.43, 19.97], [6.23, 4.04, 20.1], [3.87, 1.88, 20.41], [6.24, 1.66, 22.02], [4.74, 4.29, 22.35], [1.56, 1.11, 22.4], [7.74, 3.79, 22.75], [2.41, 3.5, 24.32], [7.74, 1.41, 24.61], [5.36, 3.0, 24.81], [3.06, 0.8, 25.09], [2.3, 6.86, 3.27], [4.69, 9.04, 3.68], [7.0, 7.42, 3.71], [9.32, 9.52, 4.01], [6.15, 5.04, 5.62], [8.49, 7.18, 5.94], [3.16, 5.56, 6.06], [5.5, 7.72, 6.36], [3.14, 7.97, 7.97], [4.65, 5.33, 8.3], [7.83, 8.51, 8.36], [1.66, 5.84, 8.7], [6.99, 6.14, 10.29], [1.67, 8.25, 10.57], [4.04, 6.64, 10.75], [6.34, 8.85, 11.02], [4.01, 9.07, 12.66], [8.73, 9.58, 13.08], [5.58, 6.53, 13.05], [2.53, 6.89, 13.21], [3.99, 5.57, 15.07], [2.57, 8.35, 15.37], [6.98, 5.12, 15.55], [5.56, 7.7, 15.76], [7.92, 7.51, 17.32], [5.51, 5.35, 17.72], [3.18, 6.94, 17.73], [0.9, 4.89, 18.06], [4.07, 9.37, 19.66], [1.73, 7.22, 20.0], [7.06, 8.83, 20.12], [4.72, 6.68, 20.4], [7.09, 6.45, 22.01], [5.59, 9.1, 22.36], [2.4, 5.91, 22.41], [8.57, 8.59, 22.76], [3.25, 8.3, 24.32], [8.58, 6.21, 24.6], [6.21, 7.8, 24.81], [3.91, 5.6, 25.09], [5.33, 0.3, 3.06], [3.81, 1.76, 4.24], [2.3, 3.22, 5.41], [8.49, 4.71, 6.57], [6.15, 1.38, 7.74], [4.65, 2.86, 8.91], [3.17, 4.31, 10.13], [0.82, 0.99, 11.24], [7.0, 2.5, 12.35], [5.53, 4.07, 13.66], [0.9, 1.22, 15.83], [3.17, 4.53, 17.1], [4.71, 3.04, 18.3], [6.22, 1.57, 19.47], [0.05, 0.1, 20.61], [2.39, 3.43, 21.79], [3.9, 1.96, 22.96], [5.39, 0.53, 24.17], [7.75, 3.89, 25.31], [6.17, 5.1, 3.06], [4.65, 6.57, 4.24], [3.14, 8.03, 5.41], [9.34, 9.51, 6.57], [7.0, 6.18, 7.75], [5.49, 7.66, 8.91], [4.0, 9.12, 10.1], [1.64, 5.75, 11.25], [7.82, 7.34, 12.31], [6.3, 8.91, 13.6], [7.89, 7.47, 14.76], [4.03, 9.27, 17.11], [5.56, 7.82, 18.3], [7.08, 6.37, 19.46], [0.88, 4.9, 20.62], [3.24, 8.24, 21.79], [4.74, 6.76, 22.95], [6.24, 5.33, 24.16], [8.59, 8.69, 25.31], [7.18, 2.41, 14.79]], "top_of_the_easiest_route_A": [[5.3, 4.05, 1.02], [6.82, 1.18, 1.32], [2.38, 4.43, 1.5], [3.8, 1.88, 1.7], [5.43, 0.67, 26.75], [0.71, 0.08, 27.03], [3.82, 3.08, 27.09], [7.02, 2.82, 27.39], [6.14, 8.85, 1.02], [7.67, 5.98, 1.32], [3.22, 9.23, 1.5], [4.64, 6.68, 1.7], [6.27, 5.47, 26.75], [1.55, 4.88, 27.03], [4.67, 7.88, 27.09], [7.87, 7.62, 27.39], [1.46, 2.08, 0.71], [7.63, 3.55, 1.82], [1.59, 2.34, 26.37], [3.09, 0.71, 27.65], [2.31, 6.88, 0.71], [8.48, 8.35, 1.82], [2.43, 7.14, 26.37], [3.93, 5.51, 27.65], [1.47, 2.07, 3.27], [3.86, 4.25, 3.68], [6.17, 2.62, 3.72], [8.49, 4.72, 4.0], [5.33, 0.26, 5.62], [7.67, 2.41, 5.94], [2.34, 0.78, 6.06], [4.68, 2.94, 6.35], [2.36, 3.23, 7.97], [3.85, 0.59, 8.29], [7.03, 3.75, 8.38], [0.85, 1.09, 8.66], [6.23, 1.44, 10.32], [0.87, 3.55, 10.55], [3.25, 1.9, 10.75], [5.57, 4.07, 11.09], [3.24, 4.24, 12.69], [7.88, 5.04, 12.96], [4.81, 1.8, 13.02], [1.58, 2.12, 13.24], [3.16, 0.82, 15.06], [1.59, 3.39, 15.49], [6.0, 0.25, 15.58], [4.75, 2.92, 15.77], [6.96, 2.59, 17.41], [4.6, 0.54, 17.77], [2.3, 2.1, 17.78], [-0.05, -0.03, 17.98], [3.17, 4.54, 19.66], [0.85, 2.38, 20.0], [6.19, 4.0, 20.11], [3.83, 1.85, 20.43], [6.22, 1.63, 22.04], [4.72, 4.27, 22.35], [1.53, 1.07, 22.4], [7.7, 3.77, 22.76], [2.4, 3.49, 24.32], [7.72, 1.4, 24.62], [5.35, 2.99, 24.81], [3.05, 0.78, 25.1], [2.31, 6.87, 3.27], [4.71, 9.05, 3.67], [7.02, 7.42, 3.72], [9.34, 9.53, 4.01], [6.17, 5.06, 5.62], [8.52, 7.22, 5.93], [3.19, 5.58, 6.07], [5.52, 7.74, 6.34], [3.18, 8.01, 7.96], [4.69, 5.37, 8.29], [7.87, 8.55, 8.35], [1.7, 5.88, 8.72], [7.02, 6.19, 10.26], [1.72, 8.31, 10.6], [4.09, 6.68, 10.72], [6.38, 8.94, 10.98], [4.04, 9.14, 12.61], [8.81, 9.62, 13.09], [5.57, 6.61, 13.03], [2.7, 6.93, 13.26], [4.09, 5.53, 15.09], [7.94, 3.34, 14.99], [6.72, 5.46, 15.56], [5.47, 7.85, 15.71], [7.85, 7.44, 17.26], [5.41, 5.32, 17.81], [3.14, 6.98, 17.74], [0.8, 4.75, 18.12], [4.01, 9.35, 19.64], [1.68, 7.18, 19.98], [7.01, 8.79, 20.12], [4.69, 6.65, 20.4], [7.05, 6.42, 22.0], [5.55, 9.08, 22.37], [2.37, 5.88, 22.41], [8.54, 8.55, 22.77], [3.24, 8.28, 24.31], [8.57, 6.2, 24.61], [6.19, 7.79, 24.8], [3.9, 5.59, 25.09], [5.34, 0.3, 3.06], [3.82, 1.78, 4.24], [2.32, 3.25, 5.41], [8.52, 4.74, 6.56], [6.2, 1.42, 7.75], [4.7, 2.91, 8.92], [3.22, 4.36, 10.12], [0.85, 1.07, 11.18], [7.14, 2.6, 12.5], [5.61, 4.09, 13.71], [3.1, 4.46, 17.09], [4.65, 3.0, 18.31], [6.16, 1.51, 19.5], [-0.0, 0.06, 20.6], [2.36, 3.4, 21.8], [3.88, 1.94, 22.97], [5.38, 0.51, 24.18], [7.74, 3.88, 25.31], [6.18, 5.1, 3.06], [4.66, 6.58, 4.24], [3.16, 8.05, 5.41], [9.37, 9.55, 6.57], [7.03, 6.22, 7.73], [5.53, 7.71, 8.88], [4.04, 9.17, 10.08], [1.71, 5.83, 11.3], [7.83, 7.44, 12.26], [6.33, 9.0, 13.57], [7.86, 7.48, 14.7], [3.96, 9.28, 17.07], [0.69, 0.92, 15.67], [5.5, 7.82, 18.28], [7.05, 6.34, 19.43], [0.84, 4.86, 20.65], [3.2, 8.2, 21.77], [4.72, 6.74, 22.95], [6.22, 5.32, 24.16], [8.58, 8.68, 25.31], [1.6, 5.91, 15.73]]}, "notes_on_the_results": {"doubts": ["For Zn in place of Cu, with one Cu vacancy, at the boundary: in this narrow cell it can travel through its periodic image, by a closed row of displaced atoms or by leaving a part of itself behind, which is no lone defect's route. Such forms, and the hops whose proposed paths do so, were set aside. ", "For Zn in place of Cu, with one Cu vacancy, at the boundary: its route along [01-1] passes a form with an atom on another element's site, and such routes weren't sought systematically.", "For Zn in place of Cu, with one Cu vacancy, at the boundary: its route along the normal to [01-1] passes a form with an atom on another element's site, and such routes weren't sought systematically.", "For Zn in place of Cu, with one Cu vacancy, in the perfect crystal: its route in any direction passes a form with an atom on another element's site, and such routes weren't sought systematically."]}, "run_times": ["search for forms and paths on the learned potential PET-MAD, 3 runs (143 atoms): 27 to 5,114 s each on 16 vCPUs (AMD EPYC, Intel Xeon).", "force constants on the learned potential PET-MAD, from which DFT's optimiser starts, 15 runs (143 atoms): 30 to 307 s each on 8 vCPUs (AMD EPYC, AMD EPYC 9755, Intel Xeon).", "r²SCAN relaxations of forms, paths and saddles in the DFT code, 21 runs (143 atoms): 8 to 102 s each on one H100.", "search for forms and paths on the learned potential PET-MAD, 20 runs (95 to 143 atoms): 2 to 3,222 s each on 8 vCPUs (AMD EPYC, AMD EPYC 9755, Intel Xeon).", "r²SCAN single point, with a search for lower electronic states, in the DFT code, 11 runs (143 atoms): 32 to 47 s each on one H100.", "PBEsol stresses of the perfect crystal, for its lattice, in the DFT code (6 atoms): 51 s on 16 vCPUs (AMD EPYC).", "PBEsol single point, with a search for lower electronic states, in the DFT code, 3 runs (143 atoms): 18 to 23 s each on one H100.", "RPBE stresses of the perfect crystal, for its lattice, in the DFT code (6 atoms): 49 s on 16 vCPUs (AMD EPYC).", "RPBE single point, with a search for lower electronic states, in the DFT code, 3 runs (143 atoms): 18 to 25 s each on one H100.", "r²SCAN single point, with a search for lower electronic states, in the DFT code (144 atoms): 30 s on one H200.", "PBEsol single point, with a search for lower electronic states, in the DFT code (144 atoms): 15 s on one H200.", "RPBE single point, with a search for lower electronic states, in the DFT code (144 atoms): 20 s on one H200.", "r²SCAN relaxations of forms, paths and saddles in the DFT code, 10 runs (95 atoms): 190 to 369 s each on 8 vCPUs (AMD EPYC 9755).", "r²SCAN single point, with a search for lower electronic states, in the DFT code, 8 runs (95 to 96 atoms): 247 to 468 s each on 8 vCPUs (AMD EPYC, AMD EPYC 9755).", "PBEsol single point, with a search for lower electronic states, in the DFT code, 4 runs (95 to 96 atoms): 120 to 174 s each on 8 vCPUs (AMD EPYC, AMD EPYC 9755).", "RPBE single point, with a search for lower electronic states, in the DFT code, 4 runs (95 to 96 atoms): 129 to 234 s each on 8 vCPUs (AMD EPYC, AMD EPYC 9755)."]}